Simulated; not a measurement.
{"formula": "Tl3MnBr5", "space_group": "I4/mcm", "property": "refractive index and optical absorption", "method": {"name": "r²SCAN+U+rVV10 by independent particles, moved to HSE06's gap, without excitons, local fields, phonons or spin–orbit coupling", "program": "dft", "known_error": "We have no test on magnets, and in our tests on 54 other crystals with direct gaps over 1.2 eV, it missed the refractive index measured below the gap by 3% on average."}, "notes": ["In a magnet one shift for all transitions is crude, and those within an ion's own shell, which colour many such crystals, are missing. If p, d or f levels of Tl form a band edge, spin–orbit coupling mixes them, which can brighten a weak or forbidden transition, though not one that parity forbids, and can shrink the spread between polarisations.", "Spin–orbit coupling, which is left out, narrows the band gap by an estimated 0.34 eV, and may move the onsets by as much.", "The onsets share the error of HSE06's gap. In our tests on 44 magnetic insulators of 3d metals, HSE06 missed the measured gap, mostly an edge of absorption, by 0.7 eV on average, and was usually too wide.", "Coordinates of k are in the reciprocal axes of the conventional cell.", "The remaining notes are on the crystal's structure and ground state.", "In our tests on five chlorides and bromides, the gap in r²SCAN with a U was up to 1.5 eV too narrow.", "With spin–orbit coupling a gap in r²SCAN+U+rVV10 is usually too narrow, so it needn't be nearer the real one than the gap without.", "r²SCAN+U+rVV10 can choose the wrong magnetic order, or give one to a crystal that really has none."], "values": {"refractive_index_at_long_wavelengths": 2.17, "electronic_permittivity": 4.7, "refractive_index_at_589_nm": 2.27, "refractive_index_at_589_nm_by_polarisation": {"across c": 2.29, "along c": 2.22}, "birefringence_at_long_wavelengths": 0.052, "birefringence_at_589_nm": 0.067, "abbe_number": 16, "onset_of_direct_absorption_at_1_per_μm_eV": 3.59, "onset_above_band_gap_eV": 0.03, "onset_of_direct_absorption_at_10_per_μm_eV": 4.14, "direct_absorption_at_589_nm_per_μm": 0, "efficiency_of_an_ideal_solar_cell_0.5_μm_thick_by_direct_absorption_percent": 0.8}, "structure": {"cell": {"a": 8.466, "c": 15.711}, "sites": [["Tl", "4a", 0, 0, 0.25], ["Tl", "8h", 0.149, 0.649, 0], ["Mn", "4b", 0, 0.5, 0.25], ["Br", "4c", 0, 0, 0], ["Br", "16l", 0.1637, 0.6637, 0.349]], "relaxed_in": "r²SCAN+U+rVV10 (U = 1.7 eV on Mn)", "starting_structure": "a calculated one from the Alexandria database"}, "ground_state": {"method": "r²SCAN+U+rVV10", "program": "dft", "energy_above_hull_meV_per_atom": 26, "magnetic_order": "antiferromagnetic"}, "notes_on_the_results": {"notes": ["Every transition is moved up by 0.44 eV, which makes the least direct gap 3.57 eV, as in HSE06. That is also its band gap.", "The transition across r²SCAN+U+rVV10's least direct gap, at a point near k = (0, 0, 0.67), is weak: its Kane energy 2|p|²/m is 0.66 eV, as a mean over polarisations (0.99 across c and 0.00 along c). That is summed over the 2 transitions within about 0.03 eV of the lowest. The first transition at that point whose mean Kane energy is 1 eV or more lies 0.81 eV higher.", "Some polarisation reaches 1 per μm at 3.58 eV, and at 3.99 eV all of them do, a spread of 0.41 eV. By axis, it is first reached at 3.58 eV across c and 3.99 eV along c.", "Up to 11 eV, the mean ε₂, smoothed by 0.1 eV, has peaks of 8.1 at 6.0 eV and 3.3 at 10.4 eV."]}, "run_times": {"this_property": ["HSE06 single point with band energies (18 atoms, 16 k-points, bands at 3 k-points, spin-polarised): 61 s on 16 vCPUs (AMD EPYC).", "PBEsol+U single point (18 atoms, 9 k-points, spin-polarised): 12 s on 4 vCPUs (Intel Xeon).", "HSE06 single point (18 atoms, 16 k-points, spin-polarised): 45 s on 16 vCPUs (Intel Xeon).", "r²SCAN+U+rVV10 single point with independent-particle optics (18 atoms, 75 k-points, 197 bands, k·p interpolation between the k-points, spin-polarised): 91 s on 16 vCPUs (Intel Xeon).", "r²SCAN+U+rVV10 single point with independent-particle optics (18 atoms, 75 k-points, 1 k-point for the optics, 51 empty bands, spin-polarised): 66 s on 16 vCPUs (Intel Xeon).", "Together these used 71 vCPU-minutes."]}}